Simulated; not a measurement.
{"formula": "La3SiO2N3", "space_group": "Fmm2", "property": "infrared spectrum", "method": {"name": "r²SCAN, from the harmonic vibrations at Γ and the Born charges", "program": "dft", "known_error": "In our tests of r²SCAN on 200 measured infrared and Raman lines of 41 crystals, half of the frequencies were within 1.6% and nine in ten within 7%, soft ones worst, but no intensity was compared with a measurement."}, "notes": ["By symmetry, the optical modes are 9A2, seen in Raman spectra alone; and 15A1 + 13B1 + 14B2, seen in both Raman and infrared spectra.", "Only a few kinds of bond are examined in naming a mode's motion, so it may also stretch others.", "The lines are at their harmonic, transverse frequencies. Stability away from Γ wasn't calculated. Intensities are areas, averaged over directions and for a mole of the formula as it's written. A relative one has the largest as 100, and is null where symmetry forbids the line. Brackets give the direction of the field that is absorbed. Only the main shares of the kinetic energy are given.", "The remaining notes are on the crystal's structure and ground state.", "The gap in r²SCAN is typically 20 to 30% too narrow, by our tests."], "caution": "Some of these results are doubtful; see the notes after them.", "structure": {"cell": {"a": 9.701, "b": 11.125, "c": 9.554}, "sites": [["La", "4a", 0, 0, 0], ["La", "4a", 0, 0, 0.3452], ["La", "8b", 0.25, 0.25, 0.417], ["La", "8d", 0.1783, 0, 0.6773], ["Si", "8c", 0, 0.2477, 0.1804], ["O", "8c", 0, 0.1543, 0.5406], ["O", "8d", 0.2424, 0, 0.4273], ["N", "8c", 0, 0.1511, 0.8174], ["N", "16e", 0.1403, 0.1514, 0.1787]], "relaxed_in": "r²SCAN", "starting_structure": "a calculated one from the Materials Project"}, "values": {"infrared_active_lines": 42, "strongest_line_cm-1": 829, "its_intensity_km_per_mol": 1685, "total_intensity_km_per_mol": 12320, "highest_polar_longitudinal_frequency_cm-1": 912, "lines": [{"frequency_cm-1": 45, "symmetry": "A2", "relative_intensity": null, "raman_active": true, "kinetic_energy": "La 98%"}, {"frequency_cm-1": 55, "symmetry": "B1 (∥ a)", "relative_intensity": 3, "raman_active": true, "kinetic_energy": "La 77%, N 19%"}, {"frequency_cm-1": 56, "symmetry": "B2 (∥ b)", "relative_intensity": 21, "raman_active": true, "kinetic_energy": "La 75%, O 21%", "motion": "stretches La–O"}, {"frequency_cm-1": 65, "symmetry": "B2 (∥ b)", "relative_intensity": 13, "raman_active": true, "kinetic_energy": "La 82%, O 16%", "motion": "stretches La–O"}, {"frequency_cm-1": 85, "symmetry": "A1 (∥ c)", "relative_intensity": 12, "raman_active": true, "kinetic_energy": "La 91%"}, {"frequency_cm-1": 89, "symmetry": "B1 (∥ a)", "relative_intensity": 8, "raman_active": true, "kinetic_energy": "La 89%"}, {"frequency_cm-1": 107, "symmetry": "B1 (∥ a)", "relative_intensity": 0, "raman_active": true, "kinetic_energy": "La 98%"}, {"frequency_cm-1": 120, "symmetry": "B2 (∥ b)", "relative_intensity": 0, "raman_active": true, "kinetic_energy": "La 100%"}, {"frequency_cm-1": 128, "symmetry": "A2", "relative_intensity": null, "raman_active": true, "kinetic_energy": "La 76%"}, {"frequency_cm-1": 131, "symmetry": "B2 (∥ b)", "relative_intensity": 0, "raman_active": true, "kinetic_energy": "La 89%"}, {"frequency_cm-1": 136, "symmetry": "B1 (∥ a)", "relative_intensity": 5, "raman_active": true, "kinetic_energy": "La 49%, N 39%", "motion": "stretches La–N"}, {"frequency_cm-1": 142, "symmetry": "A1 (∥ c)", "relative_intensity": 0, "raman_active": true, "kinetic_energy": "La 100%"}, {"frequency_cm-1": 148, "symmetry": "A2", "relative_intensity": null, "raman_active": true, "kinetic_energy": "N 67%, O 24%", "motion": "turns SiON₃ groups"}, {"frequency_cm-1": 164, "symmetry": "B1 (∥ a)", "relative_intensity": 67, "raman_active": true, "kinetic_energy": "O 36%, La 31%, N 25%", "motion": "stretches La–O and La–N"}, {"frequency_cm-1": 174, "symmetry": "A1 (∥ c)", "relative_intensity": 0, "raman_active": true, "kinetic_energy": "La 97%"}, {"frequency_cm-1": 174, "symmetry": "A2", "relative_intensity": null, "raman_active": true, "kinetic_energy": "O 62%, N 18%", "motion": "stretches La–O"}, {"frequency_cm-1": 179, "symmetry": "B1 (∥ a)", "relative_intensity": 4, "raman_active": true, "kinetic_energy": "La 92%"}, {"frequency_cm-1": 180, "symmetry": "A1 (∥ c)", "relative_intensity": 77, "raman_active": true, "kinetic_energy": "N 44%, La 32%", "motion": "stretches La–N"}, {"frequency_cm-1": 184, "symmetry": "A2", "relative_intensity": null, "raman_active": true, "kinetic_energy": "O 61%, N 31%", "motion": "stretches La–O and La–N"}, {"frequency_cm-1": 188, "symmetry": "A1 (∥ c)", "relative_intensity": 23, "raman_active": true, "kinetic_energy": "La 59%, O 18%"}, {"frequency_cm-1": 195, "symmetry": "B2 (∥ b)", "relative_intensity": 0, "raman_active": true, "kinetic_energy": "N 66%, Si 17%", "motion": "shifts SiON₃ groups"}, {"frequency_cm-1": 207, "symmetry": "A1 (∥ c)", "relative_intensity": 2, "raman_active": true, "kinetic_energy": "O 36%, N 35%, La 26%", "motion": "turns SiON₃ groups"}, {"frequency_cm-1": 218, "symmetry": "B1 (∥ a)", "relative_intensity": 22, "raman_active": true, "kinetic_energy": "N 89%", "motion": "turns SiON₃ groups"}, {"frequency_cm-1": 223, "symmetry": "B2 (∥ b)", "relative_intensity": 99, "raman_active": true, "kinetic_energy": "La 44%, N 29%, O 22%", "motion": "stretches La–N"}, {"frequency_cm-1": 238, "symmetry": "B2 (∥ b)", "relative_intensity": 2, "raman_active": true, "kinetic_energy": "O 60%, La 15%", "motion": "stretches La–O"}, {"frequency_cm-1": 250, "symmetry": "B1 (∥ a)", "relative_intensity": 1, "raman_active": true, "kinetic_energy": "La 73%"}, {"frequency_cm-1": 278, "symmetry": "B2 (∥ b)", "relative_intensity": 0, "raman_active": true, "kinetic_energy": "N 47%, O 41%", "motion": "turns SiON₃ groups"}, {"frequency_cm-1": 304, "symmetry": "B1 (∥ a)", "relative_intensity": 3, "raman_active": true, "kinetic_energy": "N 78%, O 21%", "motion": "bends SiON₃ groups"}, {"frequency_cm-1": 307, "symmetry": "A2", "relative_intensity": null, "raman_active": true, "kinetic_energy": "N 80%, Si 15%", "motion": "turns SiON₃ groups"}, {"frequency_cm-1": 312, "symmetry": "A1 (∥ c)", "relative_intensity": 0, "raman_active": true, "kinetic_energy": "N 43%, O 25%, Si 23%", "motion": "shifts SiON₃ groups"}, {"frequency_cm-1": 335, "symmetry": "B1 (∥ a)", "relative_intensity": 22, "raman_active": true, "kinetic_energy": "O 93%", "motion": "stretches La–O"}, {"frequency_cm-1": 337, "symmetry": "A1 (∥ c)", "relative_intensity": 18, "raman_active": true, "kinetic_energy": "O 97%", "motion": "stretches La–O"}, {"frequency_cm-1": 370, "symmetry": "B2 (∥ b)", "relative_intensity": 2, "raman_active": true, "kinetic_energy": "N 70%, O 29%", "motion": "bends SiON₃ groups"}, {"frequency_cm-1": 391, "symmetry": "A1 (∥ c)", "relative_intensity": 11, "raman_active": true, "kinetic_energy": "O 86%", "motion": "stretches La–O"}, {"frequency_cm-1": 404, "symmetry": "B1 (∥ a)", "relative_intensity": 2, "raman_active": true, "kinetic_energy": "O 86%", "motion": "stretches La–O"}, {"frequency_cm-1": 430, "symmetry": "A2", "relative_intensity": null, "raman_active": true, "kinetic_energy": "N 65%, O 33%", "motion": "bends SiON₃ groups"}, {"frequency_cm-1": 492, "symmetry": "A1 (∥ c)", "relative_intensity": 0, "raman_active": true, "kinetic_energy": "N 67%, O 26%", "motion": "bends SiON₃ groups"}, {"frequency_cm-1": 502, "symmetry": "B2 (∥ b)", "relative_intensity": 0, "raman_active": true, "kinetic_energy": "N 54%, O 25%, Si 19%", "motion": "bends SiON₃ groups"}, {"frequency_cm-1": 515, "symmetry": "A1 (∥ c)", "relative_intensity": 18, "raman_active": true, "kinetic_energy": "N 52%, Si 33%", "motion": "bends SiON₃ groups"}, {"frequency_cm-1": 516, "symmetry": "B1 (∥ a)", "relative_intensity": 23, "raman_active": true, "kinetic_energy": "Si 43%, N 37%, O 18%", "motion": "bends SiON₃ groups"}, {"frequency_cm-1": 524, "symmetry": "A2", "relative_intensity": null, "raman_active": true, "kinetic_energy": "N 67%, Si 24%", "motion": "bends SiON₃ groups"}, {"frequency_cm-1": 528, "symmetry": "B2 (∥ b)", "relative_intensity": 15, "raman_active": true, "kinetic_energy": "N 45%, Si 40%", "motion": "bends SiON₃ groups"}, {"frequency_cm-1": 566, "symmetry": "A1 (∥ c)", "relative_intensity": 0, "raman_active": true, "kinetic_energy": "N 56%, Si 34%", "motion": "bends SiON₃ groups"}, {"frequency_cm-1": 670, "symmetry": "B2 (∥ b)", "relative_intensity": 9, "raman_active": true, "kinetic_energy": "O 55%, Si 43%", "motion": "stretches Si–O"}, {"frequency_cm-1": 680, "symmetry": "A1 (∥ c)", "relative_intensity": 34, "raman_active": true, "kinetic_energy": "O 67%, Si 31%", "motion": "stretches Si–O"}, {"frequency_cm-1": 773, "symmetry": "A2", "relative_intensity": null, "raman_active": true, "kinetic_energy": "N 61%, Si 39%", "motion": "stretches Si–N antisymmetrically"}, {"frequency_cm-1": 822, "symmetry": "B1 (∥ a)", "relative_intensity": 76, "raman_active": true, "kinetic_energy": "N 71%, Si 27%", "motion": "stretches Si–N antisymmetrically"}, {"frequency_cm-1": 823, "symmetry": "B2 (∥ b)", "relative_intensity": 4, "raman_active": true, "kinetic_energy": "N 89%", "motion": "stretches Si–N"}, {"frequency_cm-1": 829, "symmetry": "B2 (∥ b)", "relative_intensity": 100, "raman_active": true, "kinetic_energy": "N 66%, Si 33%", "motion": "stretches Si–N antisymmetrically"}, {"frequency_cm-1": 832, "symmetry": "A1 (∥ c)", "relative_intensity": 6, "raman_active": true, "kinetic_energy": "N 93%", "motion": "stretches Si–N symmetrically"}, {"frequency_cm-1": 850, "symmetry": "A1 (∥ c)", "relative_intensity": 26, "raman_active": true, "kinetic_energy": "N 70%, Si 29%", "motion": "stretches Si–N antisymmetrically"}]}, "ground_state": {"method": "r²SCAN", "program": "dft", "energy_above_hull_meV_per_atom": 26, "magnetic_order": "none"}, "notes_on_the_results": {"notes": ["The second strongest line, at 223 cm⁻¹, is 99% as strong as the strongest, so a small error could make them change places.", "The Born charges, as means over directions and each element's atoms, are 4.17 for La, 3.14 for Si, −2.83 for O and −3.33 for N. A line's dipole needn't follow from the mean Born charges, since their principal values run from 3.31 to 4.81 for La, from 2.61 to 3.83 for Si, from −3.56 to −2.26 for O and from −4.27 to −2.57 for N."]}, "run_times": {"this_property": ["r²SCAN DFPT Γ-point phonons, permittivity and Born charges with their ground state (18 atoms, 4×4×4 k-mesh, further k-points of its own for the field's response): 3.4 min on 4 vCPUs (Intel Xeon 6975P-C).", "r²SCAN DFPT Γ-point phonons with their ground state (18 atoms, 245 k-points): 2.8 min on 16 vCPUs (Intel Xeon).", "Together these used 59 vCPU-minutes."]}}